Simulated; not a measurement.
{"formula": "Na3WO4F", "space_group": "Pnma", "property": "orbital make-up of the electronic states", "method": {"name": "r²SCAN, with Löwdin's projections of the states", "program": "our DFT code", "known_error": "In our tests on 61 crystals, our DFT code and VASP agreed within 0.05 eV on a centre and 1 point on a share nine times in ten, but another choice of orbitals often changes a share by 10 to 60% of itself, and typically moves a centre by 0.1 eV, or by 0.3 for an early metal's d and 0.7 for a metal's p."}, "notes": ["Our DFT code projects the states on free atoms' orbitals, made orthogonal by Löwdin's method, and our own script averages over energy, so counts and shares are approximate.", "A shell's centre is the mean energy of the middle 80% of its filled states, over all its element's atoms, and its marks are the means around their 10% and 90% points. Its count includes its share of the bonds, so a formally empty shell has one too.", "What a shell has below the lowest energy that is counted, as in the 2s bands of N, O and F, is left out, so its count can be short.", "Energies are from the valence-band top, and states are counted down to −12 eV. A shell may have gaps between its marks, so its centre is a mean and needn't be a level. Weight in a distant band can pull a mark far out, and the centre too.", "The shares of the highest filled and the lowest empty state are means over any states that are degenerate with them. Those within 0.3 eV can differ, since a flatter band nearby can outweigh that state.", "These states are calculated without spin–orbit coupling, which would split W 5d.", "The remaining notes are on the crystal's structure and ground state.", "In a wide-gap oxide of Ti, V, Nb, Ta, Mo or W, the gap in r²SCAN is typically 0 to 15% below the measured edge of absorption, by our tests."], "caution": "Some of these results are doubtful; see the notes after them.", "values": {"filled_shells": {"W 5d": {"electrons_per_atom": 3.2, "centre_eV": -3.04, "lower_mark_eV": -3.4, "upper_mark_eV": -2.7}, "O 2p": {"electrons_per_atom": 4.9, "centre_eV": -1.47, "lower_mark_eV": -3.2, "upper_mark_eV": -0.2}, "F 2p": {"electrons_per_atom": 5.8, "centre_eV": -0.88, "lower_mark_eV": -1.6, "upper_mark_eV": -0.2}}, "shares_within_0.3_eV_of_the_valence_band_top_percent": {"O 2p": 81, "F 2p": 18, "the rest": 1}, "shares_within_0.3_eV_of_the_conduction_band_bottom_percent": {"O 2p": 1, "W 5d": 1, "the rest": 97}, "shares_of_the_highest_filled_state_percent": {"F 2p": 77, "O 2p": 22, "the rest": 1}, "shares_of_the_lowest_empty_state_percent": {"the rest": 99}}, "structure": {"cell": {"a": 5.551, "b": 7.505, "c": 12.834}, "sites": [["Na", "4c", 0.2252, 0.25, 0.1079], ["Na", "8d", 0.2234, 0.5414, 0.8199], ["W", "4c", 0.2091, 0.25, 0.5844], ["O", "4c", 0.3244, 0.25, 0.4553], ["O", "4c", 0.3872, 0.25, 0.9205], ["O", "8d", 0.1887, 0.5567, 0.1512], ["F", "4c", 0.0051, 0.25, 0.2686]], "relaxed_in": "r²SCAN", "starting_structure": "a calculated one from the Materials Project"}, "ground_state": {"method": "r²SCAN", "program": "our DFT code", "energy_above_hull_meV_per_atom": 19, "magnetic_order": "none"}, "notes_on_the_results": {"notes": ["The rest of the states lies in shells that aren't named, such as most elements' outer s, or in no orbital, as between the atoms. At the conduction-band bottom it is so large that the named shells are a poor description. Most metals' empty p shells aren't projected on, so their neighbours' counts and shares take in part of that weight."]}, "run_times": {"this_property": ["Our DFT code, r²SCAN single point with density of states (36 atoms, 60 k-points, 400-point k-mesh for the density of states): 98 s on 16 vCPUs (AMD EPYC)."]}}